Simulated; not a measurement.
{"formula": "In2Sn3Cl8", "space_group": "C2/m", "property": "Bader charges", "method": {"name": "r²SCAN+rVV10, with Bader's analysis of the density", "program": "our DFT code", "known_error": "In our tests on over 100 crystals, our DFT code's and VASP's mean charges of an element differed by 0.01 e in the median, and by about 0.3 e at most, in perchlorates, where our DFT code's match a calculation with all the electrons."}, "notes": ["Sites are numbered by element in the order of the structure's list, and are given only where an element's atoms differ by 0.05 e or more.", "A Bader charge is not an oxidation state: in a salt it's usually smaller, and in an alloy it also counts how the atoms share the space.", "Our own script averages the atoms' charges, and gives any maximum of the density on a bond between two like atoms of a non-metal or metalloid to those atoms.", "The values leave out spin–orbit coupling.", "The remaining notes are on the crystal's structure and ground state.", "The gap of a halide in r²SCAN+rVV10 is typically 25 to 35% too narrow, by our tests."], "caution": "The crystal's structure or ground state is in some doubt; see the notes after the results.", "values": {"mean_charges_e": {"In": 0.82, "Sn": 1.31, "Cl": -0.7}, "charges_of_unlike_sites_e": {"Cl1": -0.72, "Cl2": -0.65, "Cl3": -0.71}, "mean_basin_volumes_Å3": {"In": 32.9, "Sn": 22.1, "Cl": 32.9}}, "structure": {"cell": {"a": 15.146, "b": 7.486, "c": 7.628, "beta": 110.54}, "sites": [["In", "4i", 0.2694, 0, 0.813], ["Sn", "2a", 0, 0, 0], ["Sn", "4h", 0, 0.2343, 0.5], ["Cl", "4i", 0.1349, 0, 0.3623], ["Cl", "4i", 0.3958, 0, 0.5491], ["Cl", "8j", 0.1101, 0.2538, 0.8826]], "relaxed_in": "r²SCAN+rVV10", "starting_structure": "a calculated one from the Alexandria database"}, "ground_state": {"method": "r²SCAN+rVV10", "program": "our DFT code", "energy_above_hull_meV_per_atom": 108, "magnetic_order": "none"}, "notes_on_the_results": {"notes": ["The basins leave out 2% of the cell, where the density is under 0.001 electrons per bohr³.", "The remaining notes are on the crystal's structure and ground state.", "The crystal's relaxation moved far from the starting structure."]}, "run_times": {"this_property": ["Our DFT code, r²SCAN+rVV10 single point with Bader charges (13 atoms, 96 k-points): 17 s on 16 vCPUs (Intel Xeon)."]}}